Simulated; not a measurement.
{"material": "amorphous SiO₂/largely crystalline HfO₂ with an oxide layer of 75% Ho and 25% Gd", "family": "dipole layers between amorphous silica and largely crystalline hafnia", "design": {"dopant": "Ho", "codopant": "Gd", "share": 25}, "added_cations_1e14_per_cm2": {"Gd": 1.81, "Ho": 5.44}, "method": "Learned potentials made this structure. NEP89 quenched the two films, and PET-MAD relaxed them, and then, with every mass set to 25 u, melted the middle of the stack at 5000 K, held it at 3200 K for 4.5 ps, cooled it to 1400 K in 9 ps and then to 100 K, and relaxed it. r²SCAN in VASP at 420 eV (PAW, Γ point, dipole correction) then relaxed it for up to 12 steps, towards 0.12 eV/Å. Atoms tagged 0 stayed where the potentials put them, and those tagged 2 moved as one body. A threshold shift is the vacuum step of a blank, which is the same stack with a layer of HfO₂, less this stack's. The learned potential is poor for open 4f shells, so it melted Y in place of Gd, and only the DFT relaxation tells the two apart. There Gd is trivalent, with its 4f electrons held in the core, so their levels are left out of the gap. The learned potential is poor for open 4f shells, so it melted Y in place of Ho, and only the DFT relaxation tells the two apart. There Ho is trivalent, with its 4f electrons held in the core, so their levels are left out of the gap. Our DFT code has no PAW file of Eu, Gd or Yb with 4f in the core, so VASP calculated these cells. The undoped ones are our DFT code's.", "check_against_measurements": "This method missed its check: for six elements, differences between mean shifts were 0.32 V off, where 0.25 was allowed and predicting no change gives 0.44. That supports a large change's direction, and not its size. The other quantities are unchecked. Measured with Gd alone, in other stacks: about −0.35 V from a cap of unknown dose, though +0.11 V without the gate's silicon overlayer (Caraveo-Frescas et al., Applied Physics Letters, 2012). No measured shift was compared for Ho.", "limits": "There is no silicon channel, gate metal or fixed charge, and the layer was put at the interface by hand. The potentials have no explicit long-range electrostatics. PET-MAD's energies favour large dipoles more than r²SCAN's do, so it probably exaggerates differences between layers. The slab's free faces can set its gap. The melt's height is fixed by an assumed volume for each oxide, which the added thickness mostly repeats.", "note": "This is one small glass. Its step scatters from glass to glass by 0.6 to 1.2 V, depending on the layer, so only the mean of many is a prediction. A state's shares are of its weight inside VASP's PAW spheres, and another division would give other shares.", "caution": "Some of these results are doubtful; see the notes after them.", "zero_of_the_shifts": "The blank only adds HfO₂ to HfO₂, which should shift nothing, yet its vacuum step lies 0.26 ± 0.05 V from that of the stack with no layer, for an unknown cause. So the zero of these shifts is unsure by about that much, and those from the blank were mostly more negative than the measured ones. This layer's mean shift is negative from the blank and positive from the stack with no layer, so the calculation doesn't show which way it moves a threshold.", "threshold_shift_of_all_cells_V": {"mean": -0.245, "standard_error": 0.076, "cells": 127, "mean_from_the_stack_with_no_layer": 0.015}, "r2SCAN": {"vacuum_step_hafnia_less_silica_eV": -1.781, "slab_gap_eV": 3.705, "highest_filled_state_shares": {"O": 0.95, "Si": 0.0, "Hf": 0.0, "Ho": 0.03, "Gd": 0.02}, "lowest_empty_state_shares": {"O": 0.15, "Si": 0.0, "Hf": 0.83, "Ho": 0.01, "Gd": 0.0}, "threshold_shift_V": 0.552, "largest_force_left_eV_per_angstrom": 0.125, "dopants": {"Gd": {"effective_coordination_number": 4.85, "oxygen_bond_angstrom": 2.281, "share_of_its_oxygens_on_Si": 0.82, "share_of_its_oxygens_on_Hf": 0.27}, "Ho": {"effective_coordination_number": 5.48, "oxygen_bond_angstrom": 2.261, "share_of_its_oxygens_on_Si": 0.56, "share_of_its_oxygens_on_Hf": 0.56}}, "Si_O_Si_bridges": 39, "oxygens_on_one_Si": 18, "O_O_bonds": 0}, "structure_from_the_learned_potentials": {"cell_angstrom": [10.5, 10.5, 29.0], "elements": "O Si O O Si Si O O O O O Si O Si O Si O O Si O O O O Si Si O Si O Si O Si O O O Si Si O O Si O O O Si O Si O Si Si Si O O O Si Si O O O Si O O O O O O O Si O O O O O O O O O Hf Hf O O O O O O O O Hf O O O O O O O Hf O O O O O O Hf Hf O O O O Hf O Hf Hf O O O Hf Hf O O O O Hf O O O Hf O Hf O O O Hf Hf Hf O Hf O Hf O Hf Hf Hf Hf O O Hf O O O O O O Ho O Ho Gd Gd O O Ho O O Ho Ho Ho O", "tags": "10000011001001100010110110111100101010111001000100110000111000100000101021221112222212211222121221111221111112211112122111212222222222111122111111111111111111111111", "positions_angstrom": [[8.42, 9.216, 9.506], [5.124, 1.172, 6.111], [5.323, 3.706, 8.449], [8.865, 1.651, 5.814], [7.66, 2.62, 6.333], [10.136, 1.412, 6.784], [9.924, 1.515, 15.962], [3.966, 0.436, 10.342], [8.237, 4.099, 6.08], [4.528, 6.225, 8.455], [1.57, 7.99, 12.576], [8.641, 9.618, 7.941], [7.549, 8.554, 5.089], [7.276, 3.313, 16.241], [4.22, 2.69, 11.69], [0.167, 6.698, 8.475], [8.772, 8.165, 7.239], [3.753, 8.69, 8.916], [3.023, 10.074, 9.315], [9.89, 0.076, 7.662], [9.792, 4.334, 10.147], [5.872, 0.694, 12.451], [0.75, 8.021, 7.679], [9.571, 5.802, 10.842], [1.306, 9.383, 11.747], [2.434, 0.303, 7.975], [7.585, 8.025, 10.359], [9.965, 6.048, 12.404], [3.337, 4.052, 11.396], [3.276, 4.304, 9.799], [5.025, 7.752, 8.499], [9.002, 6.321, 5.27], [6.199, 1.748, 10.167], [10.246, 2.674, 7.812], [9.759, 2.604, 14.792], [6.013, 2.256, 8.646], [10.226, 9.766, 11.872], [3.163, 4.462, 7.052], [10.225, 2.805, 9.507], [3.72, 5.418, 12.15], [7.661, 8.681, 11.829], [3.552, 1.296, 5.731], [1.809, 5.321, 6.749], [2.045, 10.435, 12.774], [9.44, 5.14, 6.299], [1.423, 5.681, 8.302], [2.34, 0.419, 6.365], [2.029, 3.496, 15.71], [8.935, 7.883, 5.63], [7.305, 10.165, 7.216], [1.754, 9.601, 10.229], [0.615, 3.589, 14.851], [4.047, 4.688, 8.444], [1.264, 8.144, 6.13], [5.156, 1.198, 7.749], [0.493, 4.634, 6.029], [6.146, 7.968, 9.638], [4.996, 1.343, 11.246], [9.648, 2.031, 13.275], [9.471, 5.82, 7.776], [0.996, 1.225, 5.959], [10.416, 8.448, 5.226], [1.206, 2.385, 9.937], [2.024, 6.709, 5.883], [6.22, 2.295, 5.621], [6.49, 9.203, 6.168], [7.465, 2.416, 7.937], [5.609, 8.139, 7.024], [10.486, 6.936, 10.039], [2.268, 9.375, 5.842], [9.324, 1.784, 10.442], [5.518, 10.246, 5.433], [4.349, 5.03, 23.861], [2.875, 1.769, 19.506], [6.833, 10.279, 22.093], [8.308, 3.279, 23.48], [9.146, 6.787, 19.769], [5.346, 8.497, 20.113], [2.926, 4.926, 19.742], [1.583, 3.276, 22.094], [4.351, 8.528, 23.858], [6.83, 3.28, 22.098], [9.556, 3.288, 21.893], [4.351, 1.529, 23.858], [7.05, 9.028, 16.058], [5.718, 5.03, 22.388], [4.309, 10.281, 21.901], [6.293, 4.619, 16.336], [8.111, 1.649, 19.924], [1.584, 6.776, 22.097], [1.909, 1.524, 23.908], [9.603, 1.531, 23.846], [8.001, 10.476, 18.09], [0.47, 5.026, 22.38], [0.075, 10.138, 18.104], [7.163, 8.53, 23.909], [1.908, 5.024, 23.91], [0.183, 1.439, 20.124], [2.868, 8.519, 20.126], [5.384, 1.484, 20.266], [1.345, 1.388, 18.202], [0.473, 8.525, 22.377], [4.305, 6.781, 21.902], [5.447, 5.126, 20.229], [8.184, 8.572, 19.891], [2.574, 10.162, 18.219], [6.62, 1.498, 18.473], [1.874, 3.758, 12.106], [2.286, 8.951, 14.395], [0.474, 1.525, 22.376], [7.164, 1.528, 23.908], [8.26, 10.115, 13.976], [0.103, 6.868, 18.326], [9.25, 10.311, 19.752], [4.136, 3.276, 19.88], [1.909, 8.527, 23.908], [5.336, 10.436, 18.213], [6.832, 6.779, 22.098], [1.586, 10.276, 22.091], [1.304, 5.234, 18.593], [2.65, 6.929, 18.14], [8.152, 4.89, 19.922], [9.602, 5.031, 23.854], [9.38, 3.257, 19.763], [9.604, 8.527, 23.849], [8.309, 6.777, 23.481], [4.304, 3.284, 21.903], [9.556, 6.78, 21.892], [7.162, 5.029, 23.911], [3.054, 3.275, 23.487], [8.31, 10.277, 23.478], [5.721, 1.528, 22.386], [9.559, 10.28, 21.892], [3.056, 10.275, 23.484], [0.182, 8.601, 20.268], [6.657, 5.05, 18.466], [5.204, 6.549, 18.022], [4.08, 6.829, 19.748], [3.055, 6.775, 23.487], [5.722, 8.529, 22.386], [4.038, 10.278, 19.722], [0.145, 5.061, 20.279], [0.389, 3.336, 18.365], [1.443, 8.533, 18.705], [5.386, 3.248, 18.379], [2.808, 7.051, 14.842], [3.155, 4.162, 14.756], [2.117, 4.695, 16.846], [8.098, 6.472, 10.491], [8.415, 3.498, 15.11], [6.01, 10.429, 14.8], [7.854, 6.646, 18.174], [9.138, 10.043, 16.096], [0.914, 1.843, 11.942], [9.402, 8.279, 13.226], [6.612, 1.799, 16.215], [0.323, 8.916, 15.026], [3.958, 5.79, 16.173], [2.178, 2.108, 16.509], [3.972, 9.727, 14.929], [6.677, 8.547, 18.152], [8.197, 0.535, 11.89], [1.911, 5.668, 13.228], [7.922, 3.315, 17.818]]}, "structure_after_r2SCAN": {"cell_angstrom": [10.5, 10.5, 29.0], "elements": "O Si O O Si Si O O O O O Si O Si O Si O O Si O O O O Si Si O Si O Si O Si O O O Si Si O O Si O O O Si O Si O Si Si Si O O O Si Si O O O Si O O O O O O O Si O O O O O O O O O Hf Hf O O O O O O O O Hf O O O O O O O Hf O O O O O O Hf Hf O O O O Hf O Hf Hf O O O Hf Hf O O O O Hf O O O Hf O Hf O O O Hf Hf Hf O Hf O Hf O Hf Hf Hf Hf O O Hf O O O O O O Ho O Ho Gd Gd O O Ho O O Ho Ho Ho O", "tags": "10000011001001100010110110111100101010111001000100110000111000100000101021221112222212211222121221111221111112211112122111212222222222111122111111111111111111111111", "positions_angstrom": [[8.398, 9.214, 9.497], [5.124, 1.172, 6.111], [5.323, 3.706, 8.449], [8.865, 1.651, 5.814], [7.66, 2.62, 6.333], [10.136, 1.412, 6.784], [9.471, 1.649, 15.921], [3.848, 0.461, 10.332], [8.237, 4.099, 6.08], [4.528, 6.225, 8.455], [1.223, 8.091, 12.548], [8.641, 9.618, 7.941], [7.549, 8.554, 5.089], [6.716, 3.48, 15.962], [4.088, 2.745, 11.692], [0.167, 6.698, 8.475], [8.772, 8.165, 7.239], [3.753, 8.69, 8.916], [2.962, 10.044, 9.309], [9.89, 0.076, 7.662], [9.75, 4.321, 10.109], [5.668, 0.706, 12.42], [0.75, 8.021, 7.679], [9.502, 5.78, 10.794], [1.085, 9.48, 11.672], [2.434, 0.303, 7.975], [7.547, 8.035, 10.325], [9.864, 6.012, 12.362], [3.205, 4.102, 11.35], [3.223, 4.272, 9.749], [5.025, 7.752, 8.499], [9.002, 6.321, 5.27], [6.109, 1.762, 10.185], [10.246, 2.674, 7.812], [9.298, 2.705, 14.69], [6.013, 2.256, 8.646], [10.016, 9.883, 11.778], [3.163, 4.462, 7.052], [10.137, 2.77, 9.493], [3.553, 5.504, 12.062], [7.536, 8.696, 11.784], [3.552, 1.296, 5.731], [1.809, 5.321, 6.749], [1.803, 10.509, 12.743], [9.44, 5.14, 6.299], [1.423, 5.681, 8.302], [2.34, 0.419, 6.365], [1.578, 3.59, 15.496], [8.935, 7.883, 5.63], [7.305, 10.165, 7.216], [1.684, 9.549, 10.2], [0.154, 3.673, 14.658], [4.047, 4.688, 8.444], [1.264, 8.144, 6.13], [5.156, 1.198, 7.749], [0.493, 4.634, 6.029], [6.11, 7.983, 9.64], [4.842, 1.395, 11.211], [9.205, 2.069, 13.204], [9.471, 5.82, 7.776], [0.996, 1.225, 5.959], [10.416, 8.448, 5.226], [1.076, 2.263, 9.997], [2.024, 6.709, 5.883], [6.22, 2.295, 5.621], [6.49, 9.203, 6.168], [7.465, 2.416, 7.937], [5.609, 8.139, 7.024], [10.46, 6.918, 10.04], [2.268, 9.375, 5.842], [9.142, 1.832, 10.401], [5.518, 10.246, 5.433], [3.55, 5.205, 23.469], [2.123, 1.939, 19.112], [6.035, 10.453, 21.701], [7.51, 3.454, 23.088], [8.441, 6.965, 19.388], [4.591, 8.669, 19.747], [2.179, 5.099, 19.439], [0.785, 3.45, 21.702], [3.552, 8.702, 23.466], [6.032, 3.455, 21.706], [8.757, 3.462, 21.501], [3.553, 1.704, 23.466], [6.569, 9.136, 15.793], [4.92, 5.205, 21.996], [3.51, 10.456, 21.509], [5.738, 4.789, 15.999], [7.354, 1.836, 19.603], [0.785, 6.95, 21.705], [1.11, 1.698, 23.516], [8.805, 1.706, 23.454], [7.286, 10.689, 17.755], [-0.329, 5.201, 21.988], [-0.644, 10.277, 17.841], [6.364, 8.705, 23.517], [1.109, 5.198, 23.518], [-0.587, 1.638, 19.74], [2.125, 8.72, 19.769], [4.614, 1.678, 19.887], [0.579, 1.538, 17.788], [-0.326, 8.7, 21.985], [3.506, 6.956, 21.51], [4.699, 5.285, 19.872], [7.453, 8.748, 19.494], [1.833, 10.316, 17.836], [5.893, 1.669, 18.151], [1.705, 3.86, 11.98], [1.949, 9.041, 14.363], [-0.325, 1.7, 21.984], [6.365, 1.703, 23.516], [8.033, 10.174, 13.848], [-0.619, 7.018, 17.94], [8.491, 10.498, 19.408], [3.369, 3.442, 19.485], [1.11, 8.702, 23.516], [4.638, 10.608, 17.87], [6.034, 6.953, 21.706], [0.787, 10.451, 21.699], [0.615, 5.399, 18.227], [1.909, 7.091, 17.861], [7.428, 5.071, 19.61], [8.803, 5.206, 23.462], [8.658, 3.431, 19.379], [8.805, 8.702, 23.457], [7.511, 6.952, 23.089], [3.505, 3.459, 21.511], [8.757, 6.955, 21.5], [6.363, 5.203, 23.519], [2.255, 3.45, 23.095], [7.511, 10.452, 23.086], [4.922, 1.703, 21.994], [8.76, 10.454, 21.5], [2.257, 10.45, 23.092], [-0.579, 8.72, 19.905], [5.968, 5.214, 18.196], [4.518, 6.698, 17.705], [3.332, 7.011, 19.391], [2.257, 6.95, 23.095], [4.923, 8.704, 21.994], [3.279, 10.465, 19.324], [-0.592, 5.238, 19.885], [-0.3, 3.522, 17.986], [0.715, 8.688, 18.36], [4.671, 3.446, 18.002], [2.488, 7.129, 14.659], [2.713, 4.208, 14.529], [1.701, 4.76, 16.647], [8.053, 6.481, 10.438], [7.969, 3.636, 14.952], [5.568, 10.567, 14.6], [7.135, 6.804, 17.839], [8.613, 10.123, 15.904], [0.657, 1.959, 12.042], [9.225, 8.301, 13.163], [6.037, 1.981, 15.901], [0.012, 9.034, 15.037], [3.575, 5.772, 15.872], [1.68, 2.172, 16.226], [3.609, 9.84, 14.879], [5.975, 8.712, 17.823], [7.997, 0.572, 11.815], [1.679, 5.804, 13.007], [7.259, 3.49, 17.563]]}, "notes_on_the_results": {"known_limit": "Where our DFT code holds a lanthanide's 4f shell in the core, it uses pslibrary's PAW files with an added f projector. That projector was set by agreement with VASP, so a repeat in VASP isn't wholly independent. "}, "run_times": ["melt and quench of 2 cells with the learned potential PET-MAD, 64 runs (164 atoms): 2,476 to 5,236 s each on 4 vCPUs (AMD EPYC, Intel Xeon).", "r²SCAN relaxation in VASP, 128 runs (164 atoms): 1,748 to 6,874 s each on 16 vCPUs (AMD EPYC, Intel Xeon).", "HSE06 single point in VASP, 4 runs (164 atoms): 1,313 to 2,103 s each on 16 vCPUs (AMD EPYC, Intel Xeon)."]}